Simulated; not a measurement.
{"formula": "TaRuSi", "space_group": "Pnma", "property": "relaxed structure and formation energy", "method": {"name": "r²SCAN", "program": "dft", "known_error": "On alloys and other crystals with few anions or none in our tests, it missed measured formation enthalpies by 0.05 eV per atom and volumes by 1.5% on average. Its competing phases and elements may have used any of our builds. Put on one zero, their energies agreed within 0.13 meV per atom in nine of ten, but about one magnetic run in fifty ended in another state."}, "notes": ["A learned potential took the relaxation's first steps, and DFT finished it. No distortion of lower symmetry was looked for, except any that an order of spins or orbitals brings, so the crystal may be unstable against one.", "The values with spin–orbit coupling rest on a further run, with no atom moved. All the others leave it out.", "The hull is built from a list of measured and predicted phases of these elements, in the same method. Most of those were relaxed by a learned potential and then loosely by DFT, which in a few left the potential's cell as it was.", "In our tests the cohesive energies of 22 transition metals missed by 0.4 eV per atom on average, and a compound carries its elements' errors in proportion.", "The states at the Fermi level are averaged over about 0.1 eV.", "The formation energy is relative to bcc Ta, hcp Ru and diamond Si."], "values": {"formation_energy_eV_per_atom": -0.709, "energy_above_hull_meV_per_atom": 0, "cohesive_energy_eV_per_atom": 7.02, "band_gap_eV": 0.0, "states_at_fermi_level_per_eV_per_atom": 0.63, "unenhanced_sommerfeld_coefficient_mJ_per_K2_per_mol_of_atoms": 1.49, "density_g_per_cm3": 11.76, "volume_Å3_per_atom": 14.59, "magnetic_order": "none", "formation_energy_with_spin_orbit_eV_per_atom": -0.711, "band_gap_with_spin_orbit_eV": 0.0, "states_at_fermi_level_with_spin_orbit_per_eV_per_atom": 0.63, "dimensions_of_bonding": 3, "is_polar": false, "nearest_neighbours_Å": {"Ru–Si": 2.39, "Ta–Si": 2.71}, "neighbours": {"Ta": "5 Si (4 at 2.71 and 1 at 2.72 Å), 6 Ru (3 at 2.88, 1 at 2.92 and 2 at 2.95 Å) and 4 Ta (2 at 3.28 and 2 at 3.30 Å)", "Ru": "4 Si (2 at 2.39, 1 at 2.41 and 1 at 2.42 Å), 2 Ru at 2.87 Å and 6 Ta (3 at 2.88, 1 at 2.92 and 2 at 2.95 Å) [distorted cuboctahedron]", "Si": "4 Ru (2 at 2.39, 1 at 2.41 and 1 at 2.42 Å) and 5 Ta (4 at 2.71 and 1 at 2.72 Å)"}, "shortest_distances_of_other_pairs_Å": {"Si–Si": 3.65}, "lowest_mixture_of_other_formulas": [{"formula": "Ta2Ru3Si2", "space_group": "R3m", "share_of_atoms": 0.636, "formation_energy_eV_per_atom": -0.619, "structure_is_from": "OQMD"}, {"formula": "Ta5Si3", "space_group": "I4/mcm", "share_of_atoms": 0.242, "formation_energy_eV_per_atom": -0.669, "structure_is_from": "the Materials Project"}, {"formula": "RuSi", "space_group": "P2_13", "share_of_atoms": 0.121, "formation_energy_eV_per_atom": -0.66, "structure_is_from": "the Materials Project"}], "energy_above_that_mixture_meV_per_atom": -73}, "measured": ["Measured on TaRuSi (Ima2): Sommerfeld coefficient 2.62 mJ/(K² mol of atoms) (at low temperatures, from the heat capacity, on a polycrystal).", "Measured on RuSiTa (oI36, Ima2): band gap 0 eV (a metal, no gap)."], "structure": {"cell": {"a": 6.296, "b": 3.842, "c": 7.241}, "sites": [["Ta", "4c", 0.0201, 0.25, 0.1825], ["Ru", "4c", 0.1526, 0.25, 0.5629], ["Si", "4c", 0.2743, 0.25, 0.8781]], "relaxed_in": "r²SCAN", "before_relaxation": {"source": "a calculated one from the Open Quantum Materials Database", "space_group": "Pnma", "cell": {"a": 6.323, "b": 3.867, "c": 7.298}, "sites": [["Ta", "4c", 0.0211, 0.25, 0.1813], ["Ru", "4c", 0.1535, 0.25, 0.5622], ["Si", "4c", 0.2738, 0.25, 0.8772]]}}, "notes_on_the_results": {"notes": ["Learned potentials relaxed some other structures of this formula and put them higher, and DFT didn't calculate them, so one may still be lower. The nearest is in space group Ima2, and is estimated to lie about 20 meV per atom higher.", "The relaxed crystal is itself among the listed phases, one built by analogy with a form of TaFeSi.", "No lower state came from starting with parallel or opposed spins."]}, "run_times": {"relaxation_and_ground_state": ["The learned potential PET-MAD, first guess at the structure, which DFT may not use (12 atoms): 13 s on 4 vCPUs (AMD EPYC).", "r²SCAN single point, 8 runs (12 atoms): from 12 s (200 k-points, light settings) to 30 s (200 k-points, spin-polarised, light settings) on 4 vCPUs (AMD EPYC), summing to 2.6 min.", "r²SCAN single point, 4 runs: from 9 s (12 atoms, 540 k-points) to 19 s (24 atoms, 96 k-points, spin-polarised, light settings) on 16 vCPUs (AMD EPYC), summing to 58 s.", "r²SCAN relaxation (12 atoms, 224 k-points, 6 steps): 12 s on 16 vCPUs (AMD EPYC).", "r²SCAN single point with band energies (12 atoms, 240 k-points, bands at 246 k-points): 12 s on 16 vCPUs (AMD EPYC).", "r²SCAN single point with density of states (12 atoms, 108 k-points, 864-point k-mesh for the density of states): 11 s on 16 vCPUs (AMD EPYC).", "r²SCAN+SOC single point with density of states (12 atoms, 108 k-points, 864-point k-mesh for the density of states): 27 s on 16 vCPUs (AMD EPYC).", "Together these used 43 vCPU-minutes."]}}